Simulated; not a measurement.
{"formula": "(NH4)2V3O8", "space_group": "P4bm", "property": "Bader charges", "method": {"name": "r²SCAN+U+rVV10 (U = 1 eV on V), with Bader's analysis of the density", "program": "our DFT code", "known_error": "In our tests on over 100 crystals, our DFT code's and VASP's mean charges of an element differed by 0.01 e in the median, and by about 0.3 e at most, in perchlorates, where our DFT code's match a calculation with all the electrons."}, "notes": ["Sites are numbered by element in the order of the structure's list, and are given only where an element's atoms differ by 0.05 e or more.", "A Bader charge is not an oxidation state: in a salt it's usually smaller, and in an alloy it also counts how the atoms share the space.", "Our own script averages the atoms' charges, and gives any maximum of the density on a bond between two like atoms of a non-metal or metalloid to those atoms.", "The remaining notes are on the crystal's structure and ground state.", "r²SCAN+U+rVV10 can choose the wrong magnetic order, or give one to a crystal that really has none.", "A U can give moments to a compound with one d electron that really has none, as it does the metal SrVO₃, and VO₂, whose ions really pair."], "caution": "The crystal's structure or ground state is in some doubt; see the notes after the results.", "values": {"mean_charges_e": {"N": -1.15, "H": 0.5, "V": 2.23, "O": -1.05}, "charges_of_unlike_sites_e": {"V1": 2.14, "V2": 2.27, "O1": -0.87, "O2": -1.12, "O3": -0.99, "O4": -1.11}, "mean_basin_volumes_Å3": {"N": 15.0, "H": 2.6, "V": 7.9, "O": 17.4}}, "structure": {"cell": {"a": 8.867, "c": 5.445}, "sites": [["N", "4c", 0.1734, 0.6734, 0], ["H", "4c", 0.107, 0.607, 0.1087], ["H", "4c", 0.2436, 0.7436, 0.1008], ["H", "8d", 0.1065, 0.7394, 0.8905], ["V", "2a", 0, 0, 0.5357], ["V", "4c", 0.3674, 0.8674, 0.5387], ["O", "2a", 0, 0, 0.2427], ["O", "2b", 0.5, 0, 0.6577], ["O", "4c", 0.3724, 0.8724, 0.2378], ["O", "8d", 0.0818, 0.1934, 0.6467]], "relaxed_in": "r²SCAN+U+rVV10 (U = 1 eV on V)", "starting_structure": "a measured one from the Crystallography Open Database"}, "ground_state": {"method": "r²SCAN+U+rVV10", "program": "our DFT code", "energy_above_hull_meV_per_atom": 35, "magnetic_order": "ferromagnetic", "kind_of_order_is_decided_in_this_method": false}, "notes_on_the_results": {"notes": ["The remaining notes are on the crystal's structure and ground state.", "The magnetic order is undecided, since the lowest states are too close to rank with confidence."]}, "run_times": {"this_property": ["Our DFT code, r²SCAN+U+rVV10 single point with Bader charges (42 atoms, 128 k-points, spin-polarised): 67 s on 16 vCPUs (AMD EPYC)."]}}